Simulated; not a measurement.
{"formula": "Cs2TlBr3", "space_group": "C2/m", "property": "Bader charges", "method": {"name": "r²SCAN+rVV10, with Bader's analysis of the density", "program": "our DFT code", "known_error": "In our tests on over 100 crystals, our DFT code's and VASP's mean charges of an element differed by 0.01 e in the median, and by about 0.3 e at most, in perchlorates, where our DFT code's match a calculation with all the electrons."}, "notes": ["A Bader charge is not an oxidation state: in a salt it's usually smaller, and in an alloy it also counts how the atoms share the space.", "Our own script averages the atoms' charges, and gives any maximum of the density on a bond between two like atoms of a non-metal or metalloid to those atoms.", "The values leave out spin–orbit coupling.", "The remaining notes are on the crystal's structure and ground state.", "Without spin–orbit coupling, the gap in r²SCAN+rVV10 of a halide of Tl or Pb is typically about 10% too narrow.", "With spin–orbit coupling a gap in r²SCAN+rVV10 is usually too narrow, so it needn't be nearer the real one than the gap without."], "structure": {"cell": {"a": 8.583, "b": 14.857, "c": 8.58, "beta": 109.53}, "sites": [["Cs", "2a", 0, 0, 0], ["Cs", "2d", 0, 0.5, 0.5], ["Cs", "4g", 0, 0.3382, 0], ["Tl", "4h", 0, 0.1682, 0.5], ["Br", "4i", 0.2273, 0, 0.7292], ["Br", "8j", 0.247, 0.1742, 0.2646]], "relaxed_in": "r²SCAN+rVV10", "starting_structure": "a calculated one from the Alexandria database"}, "values": {"mean_charges_e": {"Cs": 0.83, "Tl": 0.68, "Br": -0.78}, "mean_basin_volumes_Å3": {"Cs": 40.2, "Tl": 35.0, "Br": 45.3}}, "ground_state": {"method": "r²SCAN+rVV10", "program": "our DFT code", "energy_above_hull_meV_per_atom": 49, "magnetic_order": "none"}, "notes_on_the_results": {"notes": ["The basins leave out 2% of the cell, where the density is under 0.001 electrons per bohr³."]}, "run_times": {"this_property": ["Our DFT code, r²SCAN+rVV10 single point with Bader charges (12 atoms, 84 k-points): 9 s on 16 vCPUs (AMD EPYC)."]}}